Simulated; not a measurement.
{"material": "CoSn₂ on c-BN(001)", "family": "contacts to nitride semiconductors", "design": {"semiconductor": "c-BN", "face": "(001)", "contact": "CoSn2"}, "name": "CoSn₂ on c-BN(001)", "semiconductor": "c-BN", "semiconductor_face": "(001)", "contact": "CoSn2", "contact_structure": "relaxed from COD 1524261", "contact_space_group": "I4/mcm", "spin": "none, so any magnetic order is left out", "terminating_element": null, "segregated_element": null, "method": "Periodic cells of alternating semiconductor and contact, each with two interfaces and its own orientation of the contact, which takes the strain. The learned potential PET-MAD chose each cell's endings and arrangement. Our DFT code then relaxed all but the semiconductor's middle in r²SCAN (PAW, 480 eV). A barrier joins r²SCAN's Fermi level to the bulk's HSE06 band edges through the electrostatic potential in that middle, with spin–orbit coupling in the valence edge. It and the interface energy are means of the cell's two interfaces. The interface energy is against the bulk semiconductor and the strained contact, whose strain energy is the learned potential's, at the chemical potentials given, which are in the middle of any range that is left free, and against the pure element for any added atoms. That with no reservoir has each cell at the potentials that favour it least, of those that the two crystals allow. A relaxation has settled once its forces are under 0.12 eV/Å and the next step promises under 0.03 eV, or once they are under 0.35 eV/Å and two steps have gained under 0.03 eV.", "check_against_measurements": {"summary": "This method failed its comparison with measurements on such contacts. Against published electron barriers of 13 contacts on GaN and AlN, it was 1.16 eV off (root mean square), though studies of n-type and p-type layers differ by more than that among themselves. Within one study, the difference between two contacts was 1.00 eV off, which is worse than the 0.42 eV of predicting none. AlGaN₂, BN, most compounds and interface energies are unchecked. That comparison came before the search was made to favour stoichiometric faces, and a rerun of most of its cases was still worse than predicting none. The calculated gaps of GaN and AlN are 3.15 and 5.61 eV, against a measured 3.43 (Liu et al., MRS Proceedings) and 6.02 (Physical Review B 82, 075208, 2010). So these values are this method's, and aren't known to be a real contact's.", "properties": {}}, "notes": ["with one cell, the barrier is that of the arrangement found, and another search could give a different one", "every interface is clean and at 0 K; the search lets the outer 3 to 4 Å of each crystal mix, which for a reactive metal can take up most or all of the contact, as that may be only 11 Å thick", "the search is short and can miss the lowest arrangement, and the barriers have no image lowering or band bending", "the k-mesh is shifted to leave out the zone's centre, so states at a band's very edge aren't sampled; a negative barrier means that the Fermi level lies in the band, and its size is rough", "VASP supplied the band edges' small steps from the k-mesh to the true extrema, and the spin–orbit shift", "in choosing the cells, any more or less N than a stoichiometric face has was priced at whichever end of the semiconductor's range of chemical potentials favours it least"], "electron_barrier_eV": 3.45, "hole_barrier_eV": 2.33, "hse06_band_gap_eV": 5.78, "interface_energy_J_per_m2": 4.5, "interface_energy_with_no_reservoir_J_per_m2": 4.5, "values_are": "means over the cells", "cells_without_a_result": 0, "barrier_standard_error_eV": 0.53, "barrier_standard_error_is": "from the difference between a cell's two interfaces", "chemical_potentials_against_the_elements_eV": {"B": -1.32, "N": -1.32, "Co": 0.03, "Sn": 0.03}, "cells": [{"contact_face": "(101)", "contact_strains_percent": [1.9, -2.4], "area_angstrom2": 52.2, "formula": "B76Co16N76Sn28", "electron_barrier_eV": 3.45, "hole_barrier_eV": 2.33, "interface_energy_J_per_m2": 4.5, "rough_electron_barriers_at_the_semiconductors_upper_and_lower_faces_from_the_field_in_its_middle_eV": [2.92, 3.98], "k_mesh": [6, 4, 1], "largest_force_eV_per_angstrom": 0.245, "relaxation_settled": true, "thickest_mixed_layer_angstrom": 0.0, "contact_atoms": 44, "contact_atoms_over_3.6_angstrom_from_the_semiconductors": 28, "structure_from_the_learned_potential": {"lattice_angstrom": [[-5.11, 0.0, 0.0], [-2.555, -10.22, 0.0], [-0.622, -1.637, 32.784]], "species": ["Sn", "Co", "Sn", "Co", "Sn", "Sn", "Sn", "Co", "Co", "Co", "Sn", "Sn", "Sn", "Co", "B", "B", "B", "B", "N", "N", "N", "N", "N", "N", "N", "N", "B", "B", "B", "B", "B", "B", "B", "B", "N", "N", "N", "N", "N", "N", "N", "N", "B", "B", "B", "B", "B", "B", "B", "B", "N", "N", "N", "N", "N", "N", "N", "N", "B", "B", "B", "B", "B", "B", "B", "B", "N", "N", "N", "N", "N", "N", "N", "N", "B", "B", "B", "B", "B", "B", "B", "B", "N", "N", "N", "N", "N", "N", "N", "N", "B", "B", "B", "B", "B", "B", "B", "B", "N", "N", "N", "N", "N", "N", "N", "N", "B", "B", "B", "B", "B", "B", "B", "B", "N", "N", "N", "N", "N", "N", "N", "N", "B", "B", "B", "B", "B", "B", "B", "B", "N", "N", "N", "N", "N", "N", "N", "N", "B", "B", "B", "B", "B", "B", "B", "B", "N", "N", "N", "N", "N", "N", "N", "N", "B", "B", "B", "B", "B", "B", "B", "B", "N", "N", "N", "N", "Co", "Sn", "Sn", "Co", "Sn", "Sn", "Sn", "Sn", "Co", "Co", "Sn", "Sn", "Sn", "Sn", "Co", "Co", "Sn", "Sn", "Sn", "Sn", "Co", "Co", "Sn", "Sn", "Sn", "Sn", "Co", "Co", "Sn", "Sn"], "cartesian_positions_angstrom": [[-2.046, -4.805, -11.368], [-3.49, -9.265, -11.431], [-6.064, -9.757, -11.261], [-4.657, -4.172, -11.169], [-1.031, -1.604, -11.0], [-4.432, -6.994, -10.45], [-3.751, -2.611, -9.293], [-4.941, -0.131, -9.073], [-3.02, -5.139, -9.018], [-1.221, -2.689, -8.734], [-2.4, -7.725, -8.148], [-5.0, -10.164, -8.14], [-5.375, -5.05, -8.117], [-5.002, -7.548, -7.78], [-5.053, -0.062, -7.122], [-2.667, -5.102, -7.097], [-2.276, -2.602, -7.06], [-5.375, -2.56, -7.043], [-5.083, -8.886, -6.357], [-2.53, -9.046, -6.322], [-2.545, -1.373, -6.295], [-5.14, -6.391, -6.292], [-2.57, -6.315, -6.293], [-5.101, -1.299, -6.296], [-2.573, -3.846, -6.289], [-5.121, -3.755, -6.242], [-6.353, -8.936, -5.477], [-3.831, -8.927, -5.478], [-3.86, -6.386, -5.454], [-6.393, -6.392, -5.441], [-3.798, -1.291, -5.396], [-3.862, -3.828, -5.375], [-1.298, -1.264, -5.368], [-1.262, -3.854, -5.346], [-6.397, -7.673, -4.519], [-3.829, -7.664, -4.524], [-3.812, 0.0, -4.52], [-3.836, -10.209, -4.514], [-3.842, -5.111, -4.502], [-6.388, -5.117, -4.485], [-3.831, -2.553, -4.49], [-1.283, -2.555, -4.48], [-5.106, -10.212, -3.609], [-5.11, -7.668, -3.622], [-5.107, -5.117, -3.603], [-2.548, -10.211, -3.616], [-2.558, -7.668, -3.619], [-2.562, -5.118, -3.604], [-2.559, -2.553, -3.592], [-5.106, -2.551, -3.596], [-5.11, -8.942, -2.71], [-5.11, -6.387, -2.71], [-5.11, -3.832, -2.71], [-2.555, -8.942, -2.71], [-2.555, -6.387, -2.71], [-2.555, -3.832, -2.71], [-2.555, -1.278, -2.71], [-5.11, -1.278, -2.71], [-1.278, -1.278, -1.807], [-3.832, -8.942, -1.807], [-3.832, -6.387, -1.807], [-3.832, -1.278, -1.807], [-6.387, -8.942, -1.807], [-6.387, -6.387, -1.807], [-1.278, -3.832, -1.807], [-3.832, -3.832, -1.807], [-1.278, 0.0, -0.903], [-3.832, -7.665, -0.903], [-3.832, -5.11, -0.903], [-3.832, 0.0, -0.903], [-6.387, -7.665, -0.903], [-6.387, -5.11, -0.903], [-1.278, -2.555, -0.903], [-3.832, -2.555, -0.903], [-5.11, -2.555, 0.0], [0.0, 0.0, 0.0], [-2.555, -7.665, 0.0], [-2.555, -2.555, 0.0], [-2.555, 0.0, 0.0], [-5.11, -7.665, 0.0], [-5.11, -5.11, 0.0], [-2.555, -5.11, 0.0], [-5.11, -1.278, 0.903], [-2.555, -8.942, 0.903], [-2.555, -6.387, 0.903], [-2.555, -1.278, 0.903], [-5.11, -8.942, 0.903], [-5.11, -6.387, 0.903], [-5.11, -3.832, 0.903], [-2.555, -3.832, 0.903], [-3.832, -3.832, 1.807], [-3.832, -1.278, 1.807], [-6.387, -8.942, 1.807], [-1.278, -3.832, 1.807], [-1.278, -1.278, 1.807], [-3.832, -8.942, 1.807], [-3.832, -6.387, 1.807], [-6.387, -6.387, 1.807], [-3.832, -2.555, 2.71], [-3.832, 0.0, 2.71], [-6.387, -7.665, 2.71], [-1.278, -2.555, 2.71], [-1.278, 0.0, 2.71], [-3.832, -7.665, 2.71], [-3.832, -5.11, 2.71], [-6.387, -5.11, 2.71], [-2.555, -5.108, 3.603], [-2.553, -2.561, 3.61], [-2.554, -0.001, 3.602], [-5.109, -5.112, 3.61], [-5.11, -2.564, 3.607], [0.002, -0.001, 3.602], [-2.554, -7.666, 3.606], [-5.11, -7.667, 3.607], [-5.111, -8.945, 4.508], [-2.561, -3.838, 4.516], [-2.55, -8.944, 4.505], [-5.112, -1.284, 4.5], [-5.115, -3.84, 4.522], [-2.554, -1.28, 4.506], [-2.552, -6.381, 4.511], [-5.116, -6.389, 4.519], [-3.827, -8.945, 5.396], [-1.272, -1.275, 5.394], [-6.387, -8.948, 5.402], [-1.286, -3.84, 5.41], [-3.835, -1.279, 5.393], [-3.835, -3.837, 5.413], [-3.83, -6.393, 5.404], [-6.394, -6.393, 5.421], [-1.266, -0.004, 6.295], [-6.382, -10.226, 6.298], [-1.272, -2.56, 6.311], [-3.832, -7.67, 6.307], [-3.845, -5.113, 6.322], [-6.394, -7.674, 6.325], [-1.293, -5.114, 6.338], [-3.841, -2.551, 6.322], [-2.549, -0.012, 7.168], [-5.09, -0.007, 7.187], [-5.106, -7.687, 7.187], [-2.538, -2.543, 7.188], [-5.128, -2.532, 7.213], [-5.115, -5.127, 7.211], [-2.584, -5.125, 7.214], [-2.565, -7.704, 7.209], [-5.085, -8.952, 8.062], [-2.52, -1.293, 8.088], [-5.092, -1.255, 8.124], [-5.12, -6.385, 8.117], [-2.543, -8.976, 8.13], [-2.578, -3.83, 8.144], [-2.599, -6.41, 8.138], [-5.129, -3.854, 8.155], [-3.87, -6.574, 8.856], [-3.857, -3.535, 8.898], [-3.832, -9.203, 8.925], [-1.272, -1.062, 8.937], [-1.314, -4.007, 9.026], [-6.326, -8.941, 9.066], [-3.752, -1.265, 9.088], [-6.472, -6.457, 9.146], [-6.121, -10.219, 9.876], [-3.854, -2.548, 9.898], [-6.362, -7.711, 9.906], [-1.397, -5.16, 9.929], [-1.681, 0.003, 10.585], [-4.442, -7.565, 10.848], [-0.657, -2.471, 10.92], [-5.593, -5.12, 11.6], [-7.117, -9.732, 11.655], [-3.072, -4.729, 11.587], [-6.872, -7.11, 13.044], [-3.106, -2.002, 13.044], [-0.518, -1.301, 13.284], [-4.312, -6.613, 13.32], [-4.383, -9.194, 13.687], [-5.572, -4.003, 13.815], [-6.87, -9.924, 15.123], [-2.983, -4.824, 15.151], [-2.978, -7.523, 15.482], [-4.297, -2.419, 15.474], [-5.526, -6.881, 15.813], [-1.733, -1.757, 15.794], [-4.227, -9.3, 17.173], [-5.489, -4.231, 17.207], [-6.779, -8.652, 17.519], [-2.94, -3.561, 17.542], [-2.911, -6.291, 17.911], [-4.226, -1.156, 17.864], [-1.622, -1.89, 19.12], [-5.397, -7.077, 19.337], [-5.455, -9.738, 19.536], [-1.59, -4.68, 19.588], [-2.849, -9.067, 19.978], [-4.137, -3.993, 20.018]]}, "structure_relaxed_in_r2scan": {"lattice_angstrom": [[-5.11, 0.0, 0.0], [-2.555, -10.22, 0.0], [-0.532, -1.677, 32.827]], "species": ["Sn", "Co", "Sn", "Co", "Sn", "Sn", "Sn", "Co", "Co", "Co", "Sn", "Sn", "Sn", "Co", "B", "B", "B", "B", "N", "N", "N", "N", "N", "N", "N", "N", "B", "B", "B", "B", "B", "B", "B", "B", "N", "N", "N", "N", "N", "N", "N", "N", "B", "B", "B", "B", "B", "B", "B", "B", "N", "N", "N", "N", "N", "N", "N", "N", "B", "B", "B", "B", "B", "B", "B", "B", "N", "N", "N", "N", "N", "N", "N", "N", "B", "B", "B", "B", "B", "B", "B", "B", "N", "N", "N", "N", "N", "N", "N", "N", "B", "B", "B", "B", "B", "B", "B", "B", "N", "N", "N", "N", "N", "N", "N", "N", "B", "B", "B", "B", "B", "B", "B", "B", "N", "N", "N", "N", "N", "N", "N", "N", "B", "B", "B", "B", "B", "B", "B", "B", "N", "N", "N", "N", "N", "N", "N", "N", "B", "B", "B", "B", "B", "B", "B", "B", "N", "N", "N", "N", "N", "N", "N", "N", "B", "B", "B", "B", "B", "B", "B", "B", "N", "N", "N", "N", "Co", "Sn", "Sn", "Co", "Sn", "Sn", "Sn", "Sn", "Co", "Co", "Sn", "Sn", "Sn", "Sn", "Co", "Co", "Sn", "Sn", "Sn", "Sn", "Co", "Co", "Sn", "Sn", "Sn", "Sn", "Co", "Co", "Sn", "Sn"], "cartesian_positions_angstrom": [[-2.071, -4.719, -11.412], [-3.546, -9.201, -11.432], [-6.111, -9.668, -11.26], [-4.678, -4.069, -11.215], [-1.047, -1.531, -10.998], [-4.417, -6.894, -10.462], [-3.769, -2.587, -9.341], [-5.032, -0.068, -9.047], [-2.941, -5.103, -9.024], [-1.239, -2.688, -8.747], [-2.372, -7.703, -8.131], [-5.023, -10.206, -8.13], [-5.343, -5.042, -8.121], [-4.994, -7.586, -7.767], [-5.071, -0.048, -7.131], [-2.656, -5.084, -7.121], [-2.295, -2.596, -7.081], [-5.354, -2.544, -7.065], [-5.09, -8.888, -6.354], [-2.529, -9.043, -6.327], [-2.541, -1.368, -6.31], [-5.138, -6.396, -6.324], [-2.571, -6.303, -6.322], [-5.095, -1.288, -6.302], [-2.575, -3.834, -6.292], [-5.119, -3.744, -6.258], [-6.358, -8.937, -5.477], [-3.83, -8.923, -5.485], [-3.861, -6.39, -5.468], [-6.392, -6.408, -5.463], [-3.799, -1.299, -5.406], [-3.864, -3.819, -5.384], [-1.292, -1.268, -5.38], [-1.264, -3.854, -5.365], [-6.401, -7.674, -4.527], [-3.826, -7.664, -4.534], [-3.807, -0.011, -4.528], [-3.834, -10.213, -4.523], [-3.852, -5.104, -4.514], [-6.388, -5.122, -4.511], [-3.831, -2.553, -4.485], [-1.282, -2.557, -4.484], [-5.106, -10.215, -3.616], [-5.112, -7.666, -3.635], [-5.115, -5.116, -3.611], [-2.544, -10.213, -3.623], [-2.559, -7.666, -3.631], [-2.563, -5.118, -3.617], [-2.556, -2.554, -3.592], [-5.111, -2.553, -3.593], [-5.11, -8.942, -2.71], [-5.11, -6.387, -2.71], [-5.11, -3.832, -2.71], [-2.555, -8.942, -2.71], [-2.555, -6.387, -2.71], [-2.555, -3.832, -2.71], [-2.555, -1.278, -2.71], [-5.11, -1.278, -2.71], [-1.278, -1.278, -1.807], [-3.832, -8.942, -1.807], [-3.832, -6.387, -1.807], [-3.832, -1.278, -1.807], [-6.387, -8.942, -1.807], [-6.387, -6.387, -1.807], [-1.278, -3.832, -1.807], [-3.832, -3.832, -1.807], [-1.278, 0.0, -0.903], [-3.832, -7.665, -0.903], [-3.832, -5.11, -0.903], [-3.832, 0.0, -0.903], [-6.387, -7.665, -0.903], [-6.387, -5.11, -0.903], [-1.278, -2.555, -0.903], [-3.832, -2.555, -0.903], [-5.11, -2.555, 0.0], [0.0, 0.0, 0.0], [-2.555, -7.665, 0.0], [-2.555, -2.555, 0.0], [-2.555, 0.0, 0.0], [-5.11, -7.665, 0.0], [-5.11, -5.11, 0.0], [-2.555, -5.11, 0.0], [-5.11, -1.278, 0.903], [-2.555, -8.942, 0.903], [-2.555, -6.387, 0.903], [-2.555, -1.278, 0.903], [-5.11, -8.942, 0.903], [-5.11, -6.387, 0.903], [-5.11, -3.832, 0.903], [-2.555, -3.832, 0.903], [-3.832, -3.832, 1.807], [-3.832, -1.278, 1.807], [-6.387, -8.942, 1.807], [-1.278, -3.832, 1.807], [-1.278, -1.278, 1.807], [-3.832, -8.942, 1.807], [-3.832, -6.387, 1.807], [-6.387, -6.387, 1.807], [-3.832, -2.555, 2.71], [-3.832, 0.0, 2.71], [-6.387, -7.665, 2.71], [-1.278, -2.555, 2.71], [-1.278, 0.0, 2.71], [-3.832, -7.665, 2.71], [-3.832, -5.11, 2.71], [-6.387, -5.11, 2.71], [-2.555, -5.108, 3.614], [-2.555, -2.552, 3.61], [-2.555, -0.0, 3.611], [-5.111, -5.105, 3.614], [-5.11, -2.557, 3.609], [0.001, -0.0, 3.61], [-2.555, -7.662, 3.61], [-5.11, -7.663, 3.612], [-5.112, -8.941, 4.511], [-2.551, -3.827, 4.522], [-2.551, -8.939, 4.508], [-5.109, -1.282, 4.512], [-5.111, -3.831, 4.522], [-2.55, -1.28, 4.517], [-2.556, -6.384, 4.514], [-5.116, -6.383, 4.518], [-3.829, -8.934, 5.403], [-1.271, -1.268, 5.412], [-6.388, -8.945, 5.41], [-1.276, -3.837, 5.427], [-3.832, -1.279, 5.412], [-3.834, -3.829, 5.419], [-3.834, -6.387, 5.408], [-6.396, -6.394, 5.421], [-1.265, 0.01, 6.302], [-6.384, -10.223, 6.31], [-1.274, -2.553, 6.321], [-3.827, -7.658, 6.313], [-3.841, -5.107, 6.322], [-6.391, -7.671, 6.329], [-1.289, -5.119, 6.339], [-3.836, -2.552, 6.332], [-2.55, -0.001, 7.196], [-5.092, 0.003, 7.22], [-5.105, -7.68, 7.211], [-2.539, -2.533, 7.209], [-5.124, -2.523, 7.231], [-5.114, -5.118, 7.23], [-2.581, -5.116, 7.23], [-2.56, -7.692, 7.232], [-5.086, -8.944, 8.082], [-2.524, -1.286, 8.109], [-5.105, -1.248, 8.14], [-5.116, -6.377, 8.13], [-2.549, -8.963, 8.146], [-2.571, -3.82, 8.136], [-2.598, -6.399, 8.145], [-5.125, -3.846, 8.163], [-3.868, -6.546, 8.899], [-3.85, -3.546, 8.916], [-3.833, -9.13, 8.963], [-1.274, -1.105, 8.973], [-1.315, -3.957, 9.042], [-6.334, -8.93, 9.076], [-3.75, -1.252, 9.11], [-6.458, -6.446, 9.147], [-6.138, -10.202, 9.904], [-3.842, -2.542, 9.899], [-6.363, -7.699, 9.919], [-1.4, -5.136, 9.919], [-1.707, 0.029, 10.594], [-4.423, -7.573, 10.862], [-0.636, -2.462, 10.93], [-5.504, -5.142, 11.548], [-7.075, -9.728, 11.702], [-3.002, -4.707, 11.578], [-6.846, -7.095, 13.028], [-3.061, -2.02, 13.051], [-0.485, -1.308, 13.277], [-4.287, -6.586, 13.327], [-4.344, -9.195, 13.712], [-5.518, -4.007, 13.789], [-6.835, -9.944, 15.139], [-2.939, -4.823, 15.137], [-2.926, -7.521, 15.468], [-4.233, -2.454, 15.498], [-5.478, -6.886, 15.803], [-1.675, -1.774, 15.791], [-4.172, -9.282, 17.182], [-5.432, -4.213, 17.216], [-6.732, -8.627, 17.528], [-2.879, -3.548, 17.561], [-2.854, -6.266, 17.895], [-4.16, -1.152, 17.88], [-1.555, -1.868, 19.152], [-5.346, -7.066, 19.363], [-5.38, -9.727, 19.525], [-1.542, -4.637, 19.602], [-2.79, -9.053, 19.998], [-4.082, -3.965, 20.02]]}}], "run_times": ["structure search with the learned potential PET-MAD (196 atoms): 1,043 s on 16 vCPUs (AMD EPYC).", "r²SCAN relaxation in our DFT code (196 atoms): 713 s on 16 vCPUs (AMD EPYC).", "r²SCAN single point in our DFT code (196 atoms): 1,548 s on 16 vCPUs (Intel Xeon)."]}